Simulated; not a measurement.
{"formula": "NbPt6In", "space_group": "P4/mmm", "property": "electric field gradients and quadrupole couplings", "method": {"name": "r²SCAN", "program": "dft", "known_error": "These runs use's own PAW data, which differ from the ground state's."}, "notes": ["The gradients are for atoms at rest. Vzz is the tensor's principal value of largest size. A coupling is the size of eQVzz/h, for the isotope's tabulated quadrupole moment Q (Stone, IAEA, INDC(NDS)-0833, 2021). A site's number counts its element's sites in the structure's order.", "Spin–orbit coupling is left out, which can move the gradients at and beside Pt and In. In our tests it moved some heavy elements' by next to nothing, and Bi's in Bi₂Se₃ by over half."], "caution": "Some of these results are doubtful; see the notes after them.", "values": {"sites": {"Nb": {"Vzz_1e21_V_per_m2": 0.13, "asymmetry": 0.0, "isotope": "93Nb", "quadrupole_coupling_size_MHz": 0.993, "highest_NQR_line_MHz": 0.165}, "Pt1": {"Vzz_1e21_V_per_m2": -9.82, "asymmetry": 0.0, "Vzz_axis": "along c"}, "Pt2": {"Vzz_1e21_V_per_m2": -12.3, "asymmetry": 0.0, "Vzz_axis": "along c"}, "Pt3": {"Vzz_1e21_V_per_m2": -13.2, "asymmetry": 0.15, "Vzz_axis": "at right angles to c"}, "In": {"Vzz_1e21_V_per_m2": 2.64, "asymmetry": 0.0, "isotope": "115In", "quadrupole_coupling_size_MHz": 49.2, "highest_NQR_line_MHz": 8.21}}}, "structure": {"cell": {"a": 3.996, "c": 7.98}, "sites": [["Nb", "1a", 0, 0, 0], ["Pt", "1c", 0.5, 0.5, 0], ["Pt", "1d", 0.5, 0.5, 0.5], ["Pt", "4i", 0, 0.5, 0.239], ["In", "1b", 0, 0, 0.5]], "relaxed_in": "r²SCAN", "starting_structure": "a calculated one from the Alexandria database"}, "ground_state": {"method": "r²SCAN", "program": "dft", "energy_above_hull_meV_per_atom": 0, "magnetic_order": "none"}, "notes_on_the_results": {"notes": ["By Löwdin's projections in the DFT code, Pt1's d orbitals hold 8.93 electrons, and dxy + dx²−y² − (dxz + dyz)/2 − dz² is −0.08, with z along the axis of Vzz; Pt2's d orbitals hold 9.08 electrons, and dxy + dx²−y² − (dxz + dyz)/2 − dz² is +0.03, with z along the axis of Vzz; Pt3's d orbitals hold 8.98 electrons, and dxy + dx²−y² − (dxz + dyz)/2 − dz² is −0.03, with z along the axis of Vzz. These counts move charge from anions to cations, so they compare only between sites with like neighbours, and to about 0.03 electron. A positive imbalance makes Vzz more positive, but uneven p orbitals, which aren't counted, often outweigh it.", "The gradient at Pt1, Pt2 and Pt3 is what is left of large parts that cancel.", "At Nb and In, a coarser mesh of k-points may change the gradient by up to a quarter, or by 0.04 × 10²¹ V/m² where it is small.", "We haven't compared a gradient at Pt1, Pt2 and Pt3 with measurement, so the known error doesn't cover it."]}, "run_times": {"this_property": ["r²SCAN single point with electric field gradients (8 atoms, 3,150 k-points): 52 s on 4 vCPUs (Intel Xeon).", "r²SCAN single point with electric field gradients on a coarser k-mesh as a check (8 atoms, 1,440 k-points): 1.8 min on 4 vCPUs (Intel Xeon).", "r²SCAN single point (8 atoms, 648 k-points): 22 s on 4 vCPUs (AMD EPYC).", "Together these used 12 vCPU-minutes."]}}